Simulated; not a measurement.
{"formula": "YScIn2", "space_group": "Cmmm", "property": "a calculation that gave no result", "of": {"calculation": "magnetocrystalline anisotropy", "settings": {"functional": "r2SCAN", "self-consistent": false}}, "method": {"name": "magnetocrystalline anisotropy, for the crystal as relaxed in r²SCAN", "program": "dft"}, "notes": ["The remaining notes are on the crystal's structure and ground state.", "r²SCAN can give a metal moments that are too large, or that the real one lacks, and can choose the wrong order."], "caution": "The crystal's structure or ground state is in some doubt; see the notes after the results.", "structure": {"cell": {"a": 6.598, "b": 8.808, "c": 3.362}, "sites": [["Y", "2a", 0, 0, 0], ["Sc", "2b", 0.5, 0, 0], ["In", "4f", 0.25, 0.25, 0.5]], "relaxed_in": "r²SCAN", "starting_structure": "a calculated one from the Alexandria database"}, "ground_state": {"method": "r²SCAN", "program": "dft", "energy_above_hull_meV_per_atom": 34, "magnetic_order": "antiferromagnetic"}, "notes_on_the_results": {"notes": ["The anisotropy is not settled, since the spins' response to spin–orbit coupling could not be solved.", "The remaining notes are on the crystal's structure and ground state.", "Another structure of this formula, one from Alexandria in space group Pmmm, lies 19 meV per atom below the crystal."]}, "run_times": {"this_calculation": ["r²SCAN single point with force-theorem magnetic anisotropy, stopped by an error (8 atoms, 216 k-points, spin-polarised): 52 s on 16 vCPUs (Intel Xeon)."]}}